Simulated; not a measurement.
{"material": "amorphous SrTiO₃", "nominal_atomic_percent": {"O": 60.0, "Sr": 20.0, "Ti": 20.0}, "how_its_cells_were_made": "The learned potential PET-MAD-S 1.6 cooled 6 melts of about 100 atoms (starting temperature 3400 to 4200 K) at 75 to 93 K/ps, with its pressure corrected to DFT's, to 45% of their starting temperature, and then to 300 K in a few ps. VASP, in r²SCAN+rVV10 without spin, then relaxed each glass's atoms and volume at 0 K. Springs kept the hot anions from pairing. So fast a quench leaves more disorder than a real glass has, and the composition may really crystallise or unmix.", "cell": "Number 6 of 6. One cell's values scatter about the glass's.", "atoms_in_the_cell": {"O": 60, "Sr": 20, "Ti": 20}, "structure": {"method": "A learned potential's quench, last relaxed in r²SCAN+rVV10 by our DFT code.", "cubic_cell_side_angstrom": 11.331, "positions_angstrom": {"O": [[11.27, 9.5, 5.38], [5.33, 2.47, 7.34], [8.17, 10.82, 2.06], [8.86, 5.25, 7.06], [4.99, 4.74, 10.01], [0.64, 1.52, 3.65], [10.69, 7.12, 7.52], [0.02, 1.97, 7.98], [9.55, 6.07, 10.56], [3.1, 8.66, 6.84], [3.03, 1.15, 1.9], [3.57, 6.5, 0.83], [6.8, 3.83, 2.76], [8.02, 3.51, 9.1], [9.27, 6.19, 4.78], [1.42, 0.03, 10.61], [7.63, 3.33, 5.23], [9.48, 1.97, 2.52], [7.04, 10.79, 5.46], [2.8, 5.78, 9.64], [6.07, 6.77, 11.32], [4.58, 7.86, 9.23], [5.11, 11.31, 8.74], [4.42, 5.88, 6.71], [3.01, 3.87, 0.62], [1.24, 3.67, 10.22], [6.59, 5.82, 4.57], [9.35, 4.44, 2.78], [1.21, 6.45, 1.49], [2.9, 0.52, 7.47], [2.85, 2.53, 5.02], [3.53, 4.9, 3.24], [10.67, 11.21, 0.84], [4.96, 1.36, 3.66], [7.28, 1.83, 1.0], [3.54, 8.16, 2.93], [2.71, 3.29, 8.2], [9.58, 0.68, 5.41], [0.97, 9.1, 2.18], [8.05, 8.62, 0.05], [9.19, 8.73, 3.28], [8.32, 11.26, 10.6], [7.91, 4.56, 0.29], [0.61, 4.74, 7.06], [0.38, 8.78, 10.61], [10.47, 4.52, 9.02], [2.91, 10.9, 4.42], [0.8, 3.94, 2.41], [0.35, 10.11, 7.96], [8.31, 0.72, 7.92], [10.64, 3.82, 5.04], [5.88, 8.49, 6.86], [8.06, 6.85, 1.83], [8.96, 9.34, 7.12], [0.66, 6.41, 4.89], [9.72, 2.48, 11.23], [7.73, 6.86, 8.96], [2.89, 9.32, 0.4], [4.18, 2.24, 10.12], [6.36, 8.83, 2.84]], "Sr": [[4.44, 10.33, 2.23], [10.55, 10.75, 3.32], [4.73, 10.69, 6.2], [7.43, 1.16, 3.78], [6.36, 4.84, 7.91], [1.1, 1.99, 0.7], [4.92, 2.63, 1.31], [7.58, 8.07, 5.15], [2.72, 9.95, 9.11], [1.99, 8.58, 4.69], [6.77, 1.54, 9.67], [10.46, 6.72, 2.72], [0.97, 0.67, 6.11], [5.48, 6.5, 2.45], [5.18, 3.48, 4.97], [0.64, 6.35, 10.36], [10.5, 0.2, 9.47], [2.47, 4.82, 5.65], [6.89, 9.21, 9.16], [9.25, 2.81, 6.96]], "Ti": [[4.09, 1.57, 8.31], [10.72, 5.62, 5.85], [4.41, 6.43, 10.47], [2.44, 7.98, 1.55], [10.78, 8.97, 6.99], [8.49, 11.06, 6.47], [4.43, 7.57, 7.36], [2.35, 4.96, 1.89], [0.79, 3.51, 8.42], [8.85, 0.63, 0.79], [7.9, 6.78, 0.01], [3.19, 3.91, 9.94], [8.01, 4.79, 4.25], [9.21, 3.97, 10.33], [10.89, 2.98, 3.42], [3.04, 1.26, 3.75], [9.34, 6.17, 8.49], [8.22, 3.41, 1.68], [0.86, 10.03, 0.39], [7.94, 8.89, 2.0]]}}, "density": {"method": "The volume that VASP's r²SCAN+rVV10 gave after the learned potential's quench.", "known_error": "It was 4% from the measured density (root mean square) in 45 oxide glasses and dense films.", "g_per_cm3": 4.19}, "thermal_conductivity": {"method": "Calculated by the harmonic theory of Allen and Feldman, in r²SCAN+rVV10 without spin, by our plane-wave PAW DFT code. That relaxed the cell's atoms again at its volume, to 0.003 eV/Å, and found its force constants by perturbation theory, at 500 eV and Γ. They were interpolated to 4×4×4 wavevectors, with the long-ranged forces of the Born charges. A mode's diffusivity sums its couplings to the others by the heat flux, and we gave that sum's delta function a Gaussian's standard deviation of 0.99 meV, which is four spacings of the lower half of the modes. The modes have Bose–Einstein statistics, and the structure is frozen at every temperature. Anharmonicity, the long free paths of sound waves, any electrons' heat and a film's interfaces are left out.", "known_error": "It usually reads low, and it failed its check on films. For about 55 bulk oxide glasses at room temperature, it gave a median 0.8 of the measured value, and 0.65 to 1.1 for eight in ten. About a quarter of those were measured as diffusivities, which we multiplied by our own heat capacities. For 19 oxide and nitride films the median was 0.8 too, but that range was 0.5 to 1.6, and it predicted the changes between one laboratory's films no better than assuming none. In–Zn and In–Ga–Zn oxides read 0.45 to 0.75, and no oxide of Hf or Zr could be checked. Other temperatures are nearly unchecked, and the cold values can be much lower still, as Si₃N₄'s was at 100 K.", "at_300_k_w_per_m_k": 0.742, "along_x_y_and_z_at_300_k_w_per_m_k": [0.742, 0.747, 0.738], "by_temperature_w_per_m_k": {"100 K": 0.418, "150 K": 0.548, "200 K": 0.636, "250 K": 0.698, "300 K": 0.742, "400 K": 0.798, "500 K": 0.829, "600 K": 0.848}}, "dielectric_response": {"method": "Perturbation theory in r²SCAN+rVV10 by our DFT code, on a shifted 2×2×2 mesh, with the ions' part from the harmonic modes at Γ. One soft mode can dominate that part in a cell.", "known_error": "These weren't themselves checked against measurements. In 356 oxide cells both constants were a median 2% above those of a method in VASP, whose static constant erred by about 25% against measured oxides. That one was 1.6 to 1.8 times too high for five of nine films with much La or Zr, and only 0.4 to 0.6 of the four highest measured constants, those of Nb₂O₅, SrTa₂O₆, LaLuO₃ and a bismuth borate.", "electronic_dielectric_constant": 3.8, "static_dielectric_constant": 14.8, "mean_born_charges_e": {"O": -2.22, "Sr": 2.57, "Ti": 4.09}}, "run_times": ["r²SCAN+rVV10 relaxation, perturbation theory with a field and Allen–Feldman sums in our DFT code (100 atoms): 711 s on 16 vCPUs (AMD EPYC)."]}